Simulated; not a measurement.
{"formula": "Nb6VZn", "space_group": "I4/mmm", "property": "orbital make-up of the electronic states", "method": {"name": "r²SCAN, with Löwdin's projections of the states", "program": "our DFT code", "known_error": "In our tests on 61 crystals, our DFT code and VASP agreed within 0.05 eV on a centre and 1 point on a share nine times in ten, but another choice of orbitals often changes a share by 10 to 60% of itself, and typically moves a centre by 0.1 eV, or by 0.3 for an early metal's d and 0.7 for a metal's p."}, "notes": ["Our DFT code projects the states on free atoms' orbitals, made orthogonal by Löwdin's method, and our own script averages over energy, so counts and shares are approximate.", "A shell's centre is the mean energy of the middle 80% of its filled states, over all its element's atoms, and its marks are the means around their 10% and 90% points. Its count includes its share of the bonds, so a formally empty shell has one too.", "In our tests against measurement (in arXiv:1505.05245 and arXiv:2007.11150), r²SCAN put the d states of Zn and Cd 1.6 to 3.2 eV too high.", "Energies are from the Fermi level, and states are counted down to −17 eV. A shell may have gaps between its marks, so its centre is a mean and needn't be a level. Weight in a distant band can pull a mark far out, and the centre too.", "Densities of states are of both spins, and are converged to about 5%, except beside narrow peaks and in dips. Those at the Fermi level are averaged over about 0.1 eV, so beside a steep edge they take in its tail.", "The rest of the states lies in shells that aren't named, such as most elements' outer s, or in no orbital, as between the atoms. Most metals' empty p shells aren't projected on, so their neighbours' counts and shares take in part of that weight.", "The remaining notes are on the crystal's structure and ground state.", "r²SCAN can give a metal moments that are too large, or that the real one lacks, and can choose the wrong order."], "structure": {"cell": {"a": 4.665, "c": 12.611}, "sites": [["Nb", "4e", 0, 0, 0.2456], ["Nb", "8g", 0, 0.5, 0.1221], ["V", "2a", 0, 0, 0], ["Zn", "2b", 0, 0, 0.5]], "relaxed_in": "r²SCAN", "starting_structure": "a calculated one from the Alexandria database"}, "values": {"filled_shells": {"Nb 4d": {"electrons_per_atom": 4.3, "centre_eV": -1.84, "lower_mark_eV": -3.5, "upper_mark_eV": -0.4}, "V 3d": {"electrons_per_atom": 3.8, "centre_eV": -1.41, "lower_mark_eV": -3.0, "upper_mark_eV": -0.4}, "Zn 3d": {"electrons_per_atom": 9.9, "centre_eV": -7.22, "lower_mark_eV": -7.3, "upper_mark_eV": -7.2}}, "states_at_the_fermi_level_per_eV_per_atom": 1.03, "mean_states_per_eV_per_atom_in_ranges_from_the_fermi_level": {"−1.5 to 0 eV": 1.23, "−0.3 to 0 eV": 1.0, "0 to 0.3 eV": 0.99, "0 to 1.5 eV": 0.82}, "shares_at_the_fermi_level_percent": {"Nb 4d": 71, "V 3d": 11, "the rest": 17}, "states_at_the_fermi_level_per_eV_per_atom_of_its_element": {"Nb 4d": 0.97, "V 3d": 0.94, "Zn 3d": 0.034}}, "ground_state": {"method": "r²SCAN", "program": "our DFT code", "energy_above_hull_meV_per_atom": 101, "magnetic_order": "antiferromagnetic"}, "notes_on_the_results": {"notes": ["Within 1.5 eV of the Fermi level the density of states, per eV and atom and averaged over about 0.1 eV, is highest (1.48) at −1.10 eV. Within 1.5 eV of the Fermi level it is lowest (0.50) at +0.70 eV."]}, "run_times": {"this_property": ["Our DFT code, r²SCAN single point with density of states (16 atoms, 6×6×6 k-mesh, 1,210-point k-mesh for the density of states, spin-polarised): 1.9 min on 16 vCPUs (Intel Xeon)."]}}